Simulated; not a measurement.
{"material": "amorphous SiO₂/largely crystalline HfO₂ with an oxide layer of 50% Nb and 50% Y", "family": "dipole layers between amorphous silica and largely crystalline hafnia", "design": {"dopant": "Nb", "codopant": "Y", "share": 50}, "added_cations_1e14_per_cm2": {"Nb": 3.63, "Y": 3.63}, "method": "Learned potentials made this structure. NEP89 quenched the two films, and PET-MAD relaxed them, and then, with every mass set to 25 u, melted the middle of the stack at 5000 K, held it at 3200 K for 4.5 ps, cooled it to 1400 K in 9 ps and then to 100 K, and relaxed it. r²SCAN at 500 eV (PAW, Γ point, dipole correction) then relaxed it for up to 12 steps, towards 0.12 eV/Å. Atoms tagged 0 stayed where the potentials put them, and those tagged 2 moved as one body. The undoped stacks' and crystalline oxides' values were calculated beforehand in the DFT code, with the same PAW files. A threshold shift is the vacuum step of a blank, which is the same stack with a layer of HfO₂, less this stack's.", "check_against_measurements": "This method missed its check: for six elements, differences between mean shifts were 0.32 V off, where 0.25 was allowed and predicting no change gives 0.44. That supports a large change's direction, and not its size. The other quantities are unchecked. No measured shift was compared for Nb. Measured with Y alone, in other stacks: −0.14 V for 0.1 nm of its oxide, and −0.22 V for 0.7 nm (Zheng et al., IEEE Transactions on Electron Devices, 2022).", "limits": "There is no silicon channel, gate metal or fixed charge, and the layer was put at the interface by hand. The potentials have no explicit long-range electrostatics. PET-MAD's energies favour large dipoles more than r²SCAN's do, so it probably exaggerates differences between layers. The slab's free faces can set its gap. The melt's height is fixed by an assumed volume for each oxide, which the added thickness mostly repeats.", "note": "This is one small glass. Its step scatters from glass to glass by 0.6 to 1.2 V, depending on the layer, so only the mean of many is a prediction. A state's shares are as the DFT code divides it among the atoms, and another division would give other shares.", "zero_of_the_shifts": "The blank only adds HfO₂ to HfO₂, which should shift nothing, yet its vacuum step lies 0.26 ± 0.05 V from that of the stack with no layer, for an unknown cause. So the zero of these shifts is unsure by about that much, and those from the blank were mostly more negative than the measured ones. This layer's mean shift is negative from the blank and positive from the stack with no layer, so the calculation doesn't show which way it moves a threshold.", "threshold_shift_of_all_cells_V": {"mean": -0.158, "standard_error": 0.061, "cells": 126, "mean_from_the_stack_with_no_layer": 0.104}, "r2SCAN": {"vacuum_step_hafnia_less_silica_eV": -1.609, "slab_gap_eV": 3.375, "highest_filled_state_shares": {"O": 0.95, "Si": 0.02, "Hf": 0.02, "Y": 0.02, "Nb": 0.0}, "lowest_empty_state_shares": {"O": 0.31, "Si": 0.0, "Hf": 0.05, "Y": 0.02, "Nb": 0.62}, "threshold_shift_V": 0.017, "largest_force_left_eV_per_angstrom": 0.106, "dopants": {"Nb": {"effective_coordination_number": 4.11, "oxygen_bond_angstrom": 1.89, "share_of_its_oxygens_on_Si": 0.12, "share_of_its_oxygens_on_Hf": 0.47}, "Y": {"effective_coordination_number": 5.05, "oxygen_bond_angstrom": 2.244, "share_of_its_oxygens_on_Si": 0.32, "share_of_its_oxygens_on_Hf": 0.45}}, "Si_O_Si_bridges": 44, "oxygens_on_one_Si": 8, "O_O_bonds": 0}, "structure_from_the_learned_potentials": {"cell_angstrom": [10.5, 10.5, 29.0], "elements": "O O O Si O Si O Si O O O Si Si O Si O Si O O Si O O O Si Si O O O Si Si O Si O Si O Si O Si O Si O O Si O Si O O O O Si O O O O O O O O O O Si O Si O Si O O O O O Si O O O O O Hf O Hf Hf Hf Hf O O O O Hf O O Hf O O Hf O O Hf O O Hf O O O Hf O O O O Hf O Hf Hf O O O Hf O Hf O Hf O Hf O O Hf O O O O O O O O O O Hf Hf O Hf O Hf O O Hf O O O Y O O O Nb Nb O Y O Nb O O O O Y Y O O O Nb O O", "tags": "000101100101110000010110110111000110101010011011010010101100001101010001111121112211212122222212221121112121221222111212111222212112112122122112111111111111111111111111", "positions_angstrom": [[5.747, 2.725, 7.379], [1.735, 3.892, 5.41], [0.318, 4.396, 7.556], [6.375, 2.965, 8.9], [6.294, 5.914, 7.239], [6.029, 3.896, 11.637], [1.56, 4.032, 10.001], [0.259, 4.372, 5.929], [9.318, 0.576, 5.148], [9.049, 4.645, 16.559], [5.131, 6.697, 5.143], [10.203, 6.592, 10.866], [0.798, 4.986, 8.937], [10.285, 2.998, 11.482], [8.843, 1.992, 5.808], [10.344, 5.91, 5.526], [7.461, 5.685, 8.341], [9.013, 8.357, 5.788], [1.593, 8.544, 7.512], [5.446, 9.012, 11.394], [6.5, 4.325, 5.188], [5.393, 8.914, 9.759], [0.536, 0.485, 12.25], [5.953, 2.95, 5.79], [1.605, 7.811, 8.971], [6.238, 7.653, 11.841], [3.918, 0.04, 8.375], [9.939, 5.516, 9.676], [8.588, 4.348, 14.978], [4.17, 8.946, 8.736], [9.634, 3.344, 5.319], [9.035, 6.769, 5.99], [1.346, 0.962, 8.181], [1.04, 4.076, 11.575], [6.66, 2.46, 12.058], [6.416, 5.857, 5.609], [0.454, 7.885, 10.148], [2.049, 9.017, 6.03], [7.019, 1.611, 9.625], [10.226, 0.905, 8.212], [7.118, 6.624, 9.586], [4.352, 7.884, 7.482], [3.193, 3.701, 6.138], [1.774, 6.243, 8.64], [7.303, 6.626, 11.193], [0.735, 9.336, 5.172], [2.912, 8.448, 9.65], [7.15, 5.07, 11.589], [9.304, 1.963, 7.378], [7.112, 1.183, 11.217], [8.743, 6.346, 7.563], [9.842, 10.011, 7.485], [2.031, 3.645, 12.72], [4.4, 3.028, 5.225], [6.36, 10.346, 11.615], [3.531, 5.275, 6.619], [5.435, 3.617, 10.098], [5.125, 4.287, 12.888], [7.236, 1.981, 5.473], [2.794, 10.474, 6.137], [9.833, 9.723, 5.885], [7.792, 6.409, 5.035], [10.103, 1.429, 11.302], [8.636, 0.9, 11.901], [3.943, 6.858, 6.245], [9.926, 0.981, 9.776], [7.516, 4.09, 8.658], [8.833, 7.088, 11.526], [2.828, 7.73, 5.432], [3.059, 2.506, 7.26], [2.815, 0.906, 7.49], [4.064, 9.249, 12.182], [0.546, 9.132, 14.205], [2.231, 2.812, 20.166], [0.366, 10.45, 18.286], [2.087, 8.969, 16.51], [0.464, 5.621, 23.535], [2.195, 0.18, 20.15], [9.266, 4.116, 18.561], [0.36, 1.348, 19.805], [2.215, 8.285, 22.43], [7.463, 5.621, 23.535], [8.864, 0.657, 15.05], [7.636, 0.06, 17.933], [7.465, 6.874, 21.951], [4.012, 8.43, 18.473], [9.213, 8.284, 22.433], [5.719, 2.779, 20.299], [7.462, 4.15, 22.147], [5.71, 3.034, 22.437], [0.463, 9.4, 22.147], [9.212, 4.473, 23.962], [7.465, 0.369, 23.541], [7.461, 1.623, 21.959], [7.479, 8.022, 18.415], [0.464, 0.368, 23.541], [5.718, 9.722, 23.962], [2.213, 4.471, 23.964], [2.2, 3.78, 18.338], [3.571, 5.279, 18.745], [7.466, 9.402, 22.144], [5.779, 8.036, 20.354], [7.442, 6.683, 19.926], [7.361, 2.748, 18.178], [5.708, 1.666, 23.913], [3.785, 5.059, 14.946], [2.212, 6.914, 23.902], [0.356, 6.713, 19.852], [5.713, 6.916, 23.905], [3.962, 5.621, 23.533], [5.672, 4.207, 18.588], [3.96, 4.148, 22.145], [9.211, 9.72, 23.965], [9.215, 1.664, 23.913], [2.12, 9.324, 18.556], [9.272, 8.068, 20.251], [5.801, 9.284, 17.841], [2.211, 1.661, 23.916], [9.179, 9.302, 18.516], [5.711, 4.476, 23.959], [3.93, 1.393, 19.798], [7.499, 5.332, 18.43], [0.47, 7.933, 18.242], [2.211, 3.031, 22.44], [0.463, 6.873, 21.95], [3.964, 6.874, 21.95], [2.216, 9.719, 23.96], [5.69, 5.564, 20.081], [9.216, 6.914, 23.907], [9.082, 0.251, 20.03], [2.924, 0.766, 14.809], [0.463, 1.621, 21.958], [2.191, 7.771, 20.228], [4.178, 2.767, 18.221], [9.211, 3.033, 22.439], [4.121, 6.919, 19.848], [3.96, 1.622, 21.958], [5.716, 8.285, 22.431], [9.235, 5.522, 20.103], [3.966, 0.368, 23.54], [3.968, 9.401, 22.146], [9.13, 2.782, 20.246], [7.365, 1.394, 19.75], [0.463, 4.148, 22.148], [9.256, 8.366, 16.462], [5.771, 4.978, 16.698], [1.575, 4.411, 14.676], [0.989, 6.435, 15.468], [3.106, 0.586, 17.92], [5.594, 0.291, 19.564], [9.398, 10.177, 13.64], [5.44, 4.409, 14.846], [0.324, 2.703, 18.307], [2.379, 10.055, 13.176], [7.431, 5.535, 14.619], [3.661, 1.509, 16.308], [2.346, 3.065, 16.404], [7.501, 3.142, 14.901], [9.956, 4.19, 14.186], [8.238, 8.938, 13.5], [7.45, 6.694, 16.487], [7.141, 1.511, 16.204], [5.064, 2.618, 15.485], [5.279, 0.357, 16.583], [0.732, 5.176, 18.603], [0.572, 8.105, 15.932], [0.623, 5.681, 11.87], [5.961, 8.16, 16.317]]}, "structure_after_r2SCAN": {"cell_angstrom": [10.5, 10.5, 29.0], "elements": "O O O Si O Si O Si O O O Si Si O Si O Si O O Si O O O Si Si O O O Si Si O Si O Si O Si O Si O Si O O Si O Si O O O O Si O O O O O O O O O O Si O Si O Si O O O O O Si O O O O O Hf O Hf Hf Hf Hf O O O O Hf O O Hf O O Hf O O Hf O O Hf O O O Hf O O O O Hf O Hf Hf O O O Hf O Hf O Hf O Hf O O Hf O O O O O O O O O O Hf Hf O Hf O Hf O O Hf O O O Y O O O Nb Nb O Y O Nb O O O O Y Y O O O Nb O O", "tags": "000101100101110000010110110111000110101010011011010010101100001101010001111121112211212122222212221121112121221222111212111222212112112122122112111111111111111111111111", "positions_angstrom": [[5.747, 2.725, 7.379], [1.735, 3.892, 5.41], [0.318, 4.396, 7.556], [6.339, 3.004, 8.891], [6.294, 5.914, 7.239], [5.913, 3.976, 11.582], [1.511, 4.029, 9.994], [0.259, 4.372, 5.929], [9.318, 0.576, 5.148], [8.726, 5.106, 16.395], [5.131, 6.697, 5.143], [10.145, 6.626, 10.848], [0.767, 5.003, 8.937], [10.137, 3.077, 11.415], [8.843, 1.992, 5.808], [10.344, 5.91, 5.526], [7.461, 5.685, 8.341], [9.013, 8.357, 5.788], [1.593, 8.544, 7.512], [5.349, 9.041, 11.43], [6.5, 4.325, 5.188], [5.345, 8.925, 9.792], [0.413, 0.587, 12.239], [5.953, 2.95, 5.79], [1.58, 7.822, 8.973], [6.164, 7.673, 11.842], [3.918, 0.04, 8.375], [9.902, 5.528, 9.673], [8.302, 4.778, 14.816], [4.15, 8.944, 8.74], [9.634, 3.344, 5.319], [9.035, 6.769, 5.99], [1.346, 0.962, 8.181], [0.937, 4.096, 11.538], [6.446, 2.509, 12.047], [6.416, 5.857, 5.609], [0.396, 7.907, 10.116], [2.049, 9.017, 6.03], [6.927, 1.646, 9.63], [10.226, 0.905, 8.212], [7.102, 6.632, 9.581], [4.352, 7.884, 7.482], [3.193, 3.701, 6.138], [1.746, 6.254, 8.652], [7.246, 6.654, 11.197], [0.735, 9.336, 5.172], [2.884, 8.455, 9.649], [7.1, 5.088, 11.58], [9.304, 1.963, 7.378], [6.964, 1.243, 11.222], [8.743, 6.346, 7.563], [9.842, 10.011, 7.485], [1.851, 3.647, 12.733], [4.4, 3.028, 5.225], [6.243, 10.397, 11.629], [3.531, 5.275, 6.619], [5.374, 3.702, 10.028], [4.929, 4.468, 12.724], [7.236, 1.981, 5.473], [2.794, 10.474, 6.137], [9.833, 9.723, 5.885], [7.792, 6.409, 5.035], [9.99, 1.498, 11.269], [8.505, 1.011, 11.858], [3.943, 6.858, 6.245], [9.883, 0.978, 9.763], [7.516, 4.09, 8.658], [8.781, 7.116, 11.528], [2.828, 7.73, 5.432], [3.059, 2.506, 7.26], [2.815, 0.906, 7.49], [3.962, 9.299, 12.213], [0.334, 9.312, 14.143], [1.912, 3.284, 19.993], [0.05, 10.889, 18.128], [1.816, 9.357, 16.379], [0.135, 6.09, 23.359], [1.875, 0.645, 19.994], [8.95, 4.584, 18.395], [0.045, 1.803, 19.631], [1.886, 8.755, 22.254], [7.134, 6.091, 23.359], [8.564, 0.915, 14.92], [7.325, 0.516, 17.782], [7.136, 7.343, 21.775], [3.698, 8.883, 18.318], [8.884, 8.754, 22.257], [5.402, 3.254, 20.123], [7.133, 4.619, 21.971], [5.382, 3.503, 22.261], [0.134, 9.87, 21.971], [8.883, 4.943, 23.786], [7.136, 0.839, 23.365], [7.132, 2.092, 21.783], [7.156, 8.479, 18.24], [0.135, 0.838, 23.365], [5.389, 10.192, 23.786], [1.884, 4.941, 23.788], [1.881, 4.24, 18.159], [3.231, 5.738, 18.578], [7.137, 9.872, 21.968], [5.453, 8.499, 20.172], [7.113, 7.139, 19.747], [7.034, 3.2, 17.992], [5.379, 2.135, 23.737], [3.534, 5.562, 14.62], [1.883, 7.383, 23.726], [0.029, 7.168, 19.7], [5.384, 7.386, 23.729], [3.633, 6.091, 23.357], [5.358, 4.663, 18.393], [3.631, 4.618, 21.969], [8.882, 10.19, 23.789], [8.886, 2.133, 23.737], [1.818, 9.784, 18.4], [8.956, 8.534, 20.075], [5.486, 9.735, 17.702], [1.882, 2.131, 23.74], [8.855, 9.763, 18.348], [5.382, 4.945, 23.783], [3.608, 1.86, 19.629], [7.18, 5.791, 18.255], [0.17, 8.372, 18.085], [1.882, 3.5, 22.264], [0.134, 7.342, 21.774], [3.635, 7.343, 21.774], [1.887, 10.189, 23.784], [5.364, 6.031, 19.886], [8.887, 7.384, 23.731], [8.764, 0.717, 19.86], [2.705, 1.102, 14.685], [0.134, 2.091, 21.782], [1.865, 8.236, 20.067], [3.854, 3.224, 18.048], [8.882, 3.503, 22.263], [3.79, 7.371, 19.679], [3.631, 2.092, 21.782], [5.387, 8.755, 22.255], [8.901, 5.992, 19.936], [3.637, 0.838, 23.364], [3.639, 9.871, 21.97], [8.797, 3.252, 20.065], [7.043, 1.867, 19.575], [0.134, 4.618, 21.972], [8.964, 8.736, 16.305], [5.428, 5.447, 16.516], [1.324, 4.788, 14.485], [0.785, 6.712, 15.511], [2.784, 1.046, 17.764], [5.274, 0.763, 19.412], [9.186, 10.34, 13.609], [5.163, 4.849, 14.656], [0.007, 3.151, 18.132], [2.248, 10.159, 13.207], [7.108, 5.939, 14.44], [3.379, 1.961, 16.147], [2.046, 3.516, 16.225], [7.256, 3.546, 14.742], [9.677, 4.659, 14.032], [8.028, 9.1, 13.454], [7.115, 7.168, 16.286], [6.869, 1.906, 16.01], [4.761, 3.077, 15.34], [4.989, 0.832, 16.479], [0.41, 5.621, 18.478], [0.313, 8.383, 15.916], [0.601, 5.73, 11.841], [5.64, 8.652, 16.143]]}, "run_times": ["melt and quench of 2 cells with the learned potential PET-MAD, 64 runs (168 atoms): 2,430 to 6,181 s each on 4 vCPUs (AMD EPYC, Intel Xeon).", "r²SCAN relaxation, 128 runs (168 atoms): 105 to 1,023 s each on 16 vCPUs (AMD EPYC, Intel Xeon).", "HSE06 single point, 4 runs (168 atoms): 433 to 1,474 s each on 16 vCPUs (AMD EPYC, Intel Xeon)."]}